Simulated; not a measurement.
{"formula": "SrMoAsO6", "space_group": "P312", "property": "surface energy and band edges", "of": {"face": "(1 1 -2 0)", "termination": "O, with O at 0.56 Å and O at 1.07 Å beneath it as cut"}, "method": {"name": "r²SCAN+U (U = 2.7 eV on Mo) on a slab", "program": "dft"}, "notes": ["The cut isn't flat, but goes round some atoms.", "The cut breaks 8.5 As–O (1.84 Å) and 8.5 Sr–O (2.56 Å) bonds per nm², for the two new faces together.", "In the slab, the orbitals that have a U started from the crystal's own filling. The free atoms were slightly shaken. The outer ions' other fillings weren't searched, and one may lie lower.", "The slab is bare and stoichiometric. A learned potential (PET-OMat) chose its cut and starting positions, from which r²SCAN+U relaxed it.", "The remaining notes are on the crystal's structure and ground state.", "The gap in r²SCAN+U may be too narrow, but a U on Mo or W can also open a gap in a crystal that is really a metal.", "r²SCAN+U can choose the wrong magnetic order, or give one to a crystal that really has none.", "A U can give moments to a compound with one d electron that really has none, as it does the metal SrVO₃, and VO₂, whose ions really pair."], "caution": "Some of these results are doubtful; see the notes after them.", "values": {"surface_energy_J_per_m2": null, "ionisation_energy_eV": null, "electron_affinity_eV": null}, "structure": {"cell": {"a": 5.12, "c": 5.314}, "sites": [["Sr", "1a", 0, 0, 0], ["Mo", "1d", "1/3", "2/3", 0.5], ["As", "1f", "2/3", "1/3", 0.5], ["O", "6l", 0.4003, 0.0184, 0.3007]], "relaxed_in": "r²SCAN+U (U = 2.7 eV on Mo)", "starting_structure": "a calculated one from the Alexandria database", "slab": {"atoms": 90, "thickness_A": 12.8, "surface_cell": {"a": 8.87, "b": 10.63, "gamma": 90.0}}}, "ground_state": {"method": "r²SCAN+U", "program": "dft", "energy_above_hull_meV_per_atom": 72, "magnetic_order": "antiferromagnetic"}, "notes_on_the_results": {"notes": ["The slab, or the cell that it's set against, may not have kept the crystal's state of spins and orbitals. So its figures are unreliable, and none is given as a value."], "on_the_method": {"known_error": "None applies, since it gives no value."}}, "run_times": {"this_property": ["The learned potential PET-OMat, first guess at the structure, which DFT may not use (18 atoms): 11 s on 4 vCPUs (AMD EPYC).", "The learned potential PET-OMat, screening and relaxations of candidate slabs, 5 runs: from 10 s (at most 96 atoms) to 6.4 min (at most 96 atoms, 9 faces) on 16 vCPUs (AMD EPYC), summing to 22 min.", "r²SCAN+U single point, 9 runs (spin-polarised): from 11 s (18 atoms, 84 k-points) to 4.7 min (162 atoms, 6 k-points, cell with vacuum) on 16 vCPUs, summing to 15 min.", "r²SCAN+U single point, 2 runs (18 atoms, spin-polarised): 77 s (54 k-points) and 92 s (60 k-points) on 4 vCPUs (Intel Xeon).", "r²SCAN+U relaxation in a fixed cell, 8 runs (spin-polarised): from 26 s (18 atoms, 54 k-points, 6 steps) to 21 min (162 atoms, 4 k-points, cell with vacuum, 8 steps) on 16 vCPUs, summing to 38 min.", "r²SCAN+U single point with band energies, 2 runs (spin-polarised, cell with vacuum): 2.7 min (90 atoms, 9 k-points, bands at 20 k-points) and 31 min (162 atoms, 6 k-points, bands at 17 k-points) on 16 vCPUs.", "r²SCAN+U single point with band energies (18 atoms, 32 k-points, bands at 1 k-point, spin-polarised): 43 s on 4 vCPUs (Intel Xeon).", "HSE06 single point with band energies, 2 runs (18 atoms, 32 k-points, bands at 1 k-point, spin-polarised): 42 to 54 s each on 16 vCPUs (AMD EPYC).", "PBEsol+U single point, 2 runs (18 atoms, 12 k-points, spin-polarised): 8 s each on 4 vCPUs (AMD EPYC).", "PBEsol+U search for the lowest filling of the orbitals (18 atoms, 12 k-points, spin-polarised, light settings): 40 s on 4 vCPUs (AMD EPYC).", "HSE06 single point (54 atoms, 4 k-points, spin-polarised, cell with vacuum): 34 min on 16 vCPUs (AMD EPYC).", "HSE06 single point (108 atoms, 2 k-points, spin-polarised, cell with vacuum): 1.8 h on 32 vCPUs (Intel Xeon).", "Together these used 98 vCPU-hours.", "These runs were for 3 cuts of its faces together."]}}